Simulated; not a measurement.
{"formula": "Y4Ir2Pd", "space_group": "R-3m", "property": "relaxed structure and formation energy", "method": {"name": "r²SCAN", "program": "our DFT code", "known_error": "On alloys and other crystals with few anions or none in our tests, it missed measured formation enthalpies by 0.05 eV per atom and volumes by 1.5% on average. Its competing phases and elements may have used any of our builds. Put on one zero, their energies agreed within 0.13 meV per atom in nine of ten, but about one magnetic run in fifty ended in another state."}, "notes": ["A learned potential took the relaxation's first steps, and DFT finished it. No distortion of lower symmetry was looked for, except any that an order of spins or orbitals brings, so the crystal may be unstable against one.", "The values with spin–orbit coupling rest on a further run, with no atom moved. All the others leave it out. In our tests on six compounds, our DFT code and VASP differed by 0.01 eV per atom on average in the coupling's effect on the formation energy.", "The hull is built from a list of measured and predicted phases of these elements, in the same method. Most of those were relaxed by a learned potential and then loosely by DFT, which in a few left the potential's cell as it was.", "In our tests the cohesive energies of 22 transition metals missed by 0.4 eV per atom on average, and a compound carries its elements' errors in proportion.", "The states at the Fermi level are averaged over about 0.1 eV.", "A label such as Y1 counts that element's sites, in the structure's order.", "The formation energy is relative to hcp Y (ferromagnetic in r²SCAN, unlike the real metal; the moments lower that metal by about 40 meV per Y atom), fcc Ir and fcc Pd (ferromagnetic in r²SCAN, unlike the real metal; the moments lower that metal by about 10 meV per Pd atom).", "Our list of phases has no other structure of this formula, so none was compared."], "values": {"formation_energy_eV_per_atom": -0.875, "energy_above_hull_meV_per_atom": 0, "cohesive_energy_eV_per_atom": 5.85, "band_gap_eV": 0.0, "states_at_fermi_level_per_eV_per_atom": 0.47, "unenhanced_sommerfeld_coefficient_mJ_per_K2_per_mol_of_atoms": 1.11, "density_g_per_cm3": 8.81, "volume_Å3_per_atom": 22.79, "magnetic_order": "none", "formation_energy_with_spin_orbit_eV_per_atom": -0.861, "band_gap_with_spin_orbit_eV": 0.0, "states_at_fermi_level_with_spin_orbit_per_eV_per_atom": 0.5, "dimensions_of_bonding": 3, "is_polar": false, "nearest_neighbours_Å": {"Y–Ir": 2.92, "Y–Pd": 2.98}, "neighbours": {"Y1": "4 Ir (1 at 2.92 and 3 at 2.98 Å), 1 Pd at 3.01 Å and 6 Y (3 at 3.36 and 3 at 3.41 Å)", "Y2": "4 Ir (3 at 2.94 and 1 at 3.01 Å), 3 Pd at 2.98 Å and 6 Y (3 at 3.41 and 3 at 3.49 Å)", "Ir": "8 Y at 2.92 to 3.01 Å and 3 Pd at 3.41 Å", "Pd": "8 Y (6 at 2.98 and 2 at 3.01 Å) and 6 Ir at 3.41 Å"}, "lowest_mixture_of_other_formulas": [{"formula": "Y5Ir3", "space_group": "P4/ncc", "share_of_atoms": 0.571, "formation_energy_eV_per_atom": -0.832, "structure_is_from": "the Materials Project"}, {"formula": "Y2IrPd", "space_group": "Fm-3m", "share_of_atoms": 0.286, "formation_energy_eV_per_atom": -0.924, "structure_is_from": "the Materials Project"}, {"formula": "YPd", "space_group": "Cmcm", "share_of_atoms": 0.143, "formation_energy_eV_per_atom": -0.921, "structure_is_from": "the Materials Project"}], "energy_above_that_mixture_meV_per_atom": -4}, "structure": {"cell": {"a": 4.832, "c": 23.668}, "sites": [["Y", "6c", 0, 0, 0.127], ["Y", "6c", 0, 0, 0.3776], ["Ir", "6c", 0, 0, 0.2504], ["Pd", "3a", 0, 0, 0]], "relaxed_in": "r²SCAN", "before_relaxation": {"source": "a calculated one from the Alexandria database", "space_group": "R-3m", "cell": {"a": 4.866, "c": 23.754}, "sites": [["Y", "6c", 0, 0, 0.127], ["Y", "6c", 0, 0, 0.3774], ["Ir", "6c", 0, 0, 0.2503], ["Pd", "3a", 0, 0, 0]]}}, "notes_on_the_results": {"notes": ["No lower state came from starting with parallel spins."]}, "run_times": {"relaxation_and_ground_state": ["The learned potential PET-MAD, first guess at the structure, which DFT may not use (7 atoms): 12 s on 4 vCPUs (Intel Xeon).", "Our DFT code, r²SCAN single point, 5 runs (7 atoms): from 9 s (242 k-points, light settings) to 22 s (242 k-points, spin-polarised, light settings) on 4 vCPUs (Intel Xeon), summing to 73 s.", "Our DFT code, r²SCAN relaxation (7 atoms, 256 k-points, 5 steps): 20 s on 4 vCPUs (Intel Xeon).", "Our DFT code, r²SCAN single point with band energies (7 atoms, 256 k-points, bands at 154 k-points): 20 s on 4 vCPUs (Intel Xeon).", "Our DFT code, r²SCAN single point with density of states (7 atoms, 108 k-points, 864-point k-mesh for the density of states): 22 s on 4 vCPUs (Intel Xeon).", "Our DFT code, r²SCAN+SOC single point with density of states (7 atoms, 108 k-points, 864-point k-mesh for the density of states): 15 s on 16 vCPUs (Intel Xeon).", "Together these used 14 vCPU-minutes."]}}